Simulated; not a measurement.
{"formula": "BaMnO2Se", "space_group": "Cmcm", "property": "altermagnetism and spin splitting", "method": {"name": "r²SCAN", "program": "dft", "known_error": "Its classing of a given order agreed with a second analysis for all 137 antiferromagnets in our tests, so it is as sure as the calculated order and structure."}, "notes": ["These values belong to the calculated collinear order, which may well not be the real one, and another order would have others.", "In the calculated order, spins are opposed in half of the Mn–Mn pairs at 2.76 Å. The real crystal's pattern can be another.", "The remaining notes are on the crystal's structure and ground state.", "r²SCAN can choose the wrong magnetic order, or give one to a crystal that really has none."], "caution": "The crystal's structure or ground state is in some doubt; see the notes after the results.", "values": {"is_altermagnet": false, "largest_spin_moment_within_a_sphere_μB": 2.55}, "structure": {"cell": {"a": 6.229, "b": 12.213, "c": 5.433}, "sites": [["Ba", "4c", 0, 0.1302, 0.25], ["Mn", "4c", 0, 0.5194, 0.25], ["O", "8e", 0.2977, 0, 0], ["Se", "4c", 0, 0.7141, 0.25]], "relaxed_in": "r²SCAN", "starting_structure": "a calculated one from the Alexandria database"}, "ground_state": {"method": "r²SCAN", "program": "dft", "energy_above_hull_meV_per_atom": 99, "magnetic_order": "antiferromagnetic"}, "notes_on_the_results": {"notes": ["It isn't an altermagnet, since a translation takes one spin's atoms to the other's, which makes the two spins' bands the same at every k-point. None of the orders that were searched is one.", "The remaining notes are on the crystal's structure and ground state.", "The crystal's relaxation moved far from the starting structure.", "Without a U, the gap in r²SCAN of a compound with moments on an open d shell can be several times too narrow."]}}